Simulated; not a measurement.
{"formula": "Sc2CF2", "space_group": "P-3m1", "property": "point defect", "of": {"defect": "interstitial H"}, "method": {"name": "DD-RSH-CAM supercell at one k-point, with the atoms held where r²SCAN+rVV10 left them after a search in PBEsol, and corrected for its size", "program": "VASP 6.6.1, with our DFT code for the band gap and the permittivities, and pydefect 0.10.1 for the correction", "known_error": "Hydrogen's levels were 0.13 eV from measured ones on average in eight semiconductors."}, "notes": ["Charges from +1 to −1 were calculated, in a supercell of 90 atoms whose images lie 9.9 Å apart. There, at one mean-value k-point, away from Γ, VASP relaxed twelve defect structures with PBEsol, and then, with r²SCAN+rVV10, the best at each charge that the defect held. A relaxation stops, often at its first step in the second functional, once it is predicted to gain under 4 meV more in the first or 8 meV in the second, and that gain is counted. One that runs out of steps may have up to 50 meV left. The size correction (after Kumagai and Oba) uses a static permittivity of 10 to 31 by axis.", "Only its likeliest places were calculated, so a lower one may have been missed. Only the nearest neighbours are listed, so longer bonds may be left out.", "In our tests on seven alkali halides, DD-RSH-CAM's gap was within 0.45 eV of the measured one in five, and 0.8 and 1.3 eV too wide in the two fluorides. So this gap may be too wide, and levels may lie nearer one edge or both than is given.", "The remaining notes are on the crystal's structure and ground state.", "The gap in r²SCAN+rVV10 is typically 20 to 30% too narrow, by our tests."], "caution": "Some of these results are doubtful; see the notes after them.", "structure": {"cell": {"a": 3.302, "c": 6.435}, "sites": [["Sc", "2d", "1/3", "2/3", 0.1954], ["C", "1a", 0, 0, 0], ["F", "2d", "1/3", "2/3", 0.6367]], "relaxed_in": "r²SCAN+rVV10", "starting_structure": "a calculated one from the Open Quantum Materials Database"}, "values": {"host_band_gap_eV": 2.2, "stable_charges": [1, -1], "transition_levels": [{"charges": "+1/-1", "above_valence_band_eV": 1.86, "below_conduction_band_eV": 0.35}]}, "ground_state": {"method": "r²SCAN+rVV10", "program": "our DFT code", "energy_above_hull_meV_per_atom": 0, "magnetic_order": "none"}, "notes_on_the_results": {"notes": ["VASP then ran DD-RSH-CAM on three of the defect's structures and on the perfect cell, with the atoms held. Those are the states that were stable in r²SCAN or might become so, and the hybrid hasn't tested any other charge. The valence-band top is the perfect cell's highest level, moved by r²SCAN's step from its k-point to the true top, and the gap of 2.2 eV is DD-RSH-CAM's by our DFT code. DD-RSH-CAM's share of exact exchange falls from 100% at short range to 15% at long range, which is the inverse of the crystal's electronic permittivity, and is half way between at 0.3 Å.", "As the Fermi level rises through the gap, the defect's charge goes from +1 to −1. (+1/−1) lies 1.86 eV above the valence-band top and 0.35 eV below the conduction-band bottom. It takes more than one electron at once (negative U), and there the charge 0 lies 0.10 eV higher.", "Counting from the valence-band top, the study from r²SCAN+rVV10's energies, in HSE06's gap of 1.9 eV, has (+1/−1) unsettled at 1.50 eV.", "At a charge of +1, it has 1 C at 1.09 Å. At a charge of −1, it has 3 Sc at 2.01 Å, 3 F at 2.17 Å and 1 C at 2.31 Å.", "Not every starting structure settled in the search for a distortion that traps an electron at a charge of +1, so a lower state at a charge of 0 may have been missed."]}, "run_times": {"this_property": ["Our DFT code, r²SCAN DFPT permittivity and Born charges with their ground state (5 atoms, 288 k-points, further k-points of its own for the field's response): 26 s on 4 vCPUs (AMD EPYC).", "Our DFT code, RPA@r²SCAN dielectric matrix at one q-point with its ground state (5 atoms, 9 k-points, 545 empty bands, 150 eV screening cutoff): 4 s on 4 vCPUs (AMD EPYC).", "Our DFT code, DD-RSH-CAM single point (5 atoms, 288 k-points): 28 s on 16 vCPUs (Intel Xeon).", "Our DFT code, DD-RSH-CAM's screened stand-in single point with band energies (5 atoms, 288 k-points, bands at 1 k-point): 14 s on 16 vCPUs (AMD EPYC).", "Our DFT code, r²SCAN single point, 2 runs (5 atoms): 3 s (726 k-points) and 4 s (196 k-points) on 4 vCPUs (AMD EPYC).", "Our DFT code, r²SCAN single point with band energies, 2 runs (5 atoms, 196 k-points): 3 s (bands at 132 k-points) and 4 s (bands at 22 k-points) on 4 vCPUs (AMD EPYC).", "Our DFT code, HSE06 single point with band energies (5 atoms, 288 k-points, bands at 1 k-point): 20 s on 16 vCPUs (Intel Xeon).", "Our DFT code, r²SCAN single point with band energies (5 atoms, 375 k-points, bands at 4 k-points): 6 s on 4 vCPUs (Intel Xeon).", "Our DFT code, r²SCAN DFPT Γ-point phonons, permittivity and Born charges with their ground state (5 atoms, 288 k-points, further k-points of its own for the field's response): 47 s on 4 vCPUs (Intel Xeon).", "pydefect, finite-size charge corrections, 14 runs: 2 to 3 s each on 4 vCPUs, summing to 32 s.", "Its runs, timed or not, include those on the perfect crystal, and the semilocal search for the defect's structures."]}}